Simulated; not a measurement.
{"formula": "CuFeAlO4", "space_group": "C222_1", "property": "band gap", "method": {"name": "HSE06, without phonons or spin–orbit coupling", "program": "dft", "known_error": "In our tests on 44 magnetic insulators of 3d metals, HSE06 missed the measured gap, mostly an edge of absorption, by 0.7 eV on average, and was usually too wide."}, "notes": ["Excitations within a partly filled d shell can absorb light far below this gap.", "The remaining notes are on the crystal's structure and ground state.", "r²SCAN binds monovalent Cu in oxides too weakly against divalent Cu and the metal, by about 0.1 eV for each Cu atom in our test against measurement. So it makes Cu₂O unstable against CuO and Cu, though the real one is stable.", "r²SCAN+U can choose the wrong magnetic order, or give one to a crystal that really has none."], "structure": {"cell": {"a": 8.036, "b": 8.637, "c": 8.12}, "sites": [["Cu", "8c", 0.1222, 0.1219, 0.1227], ["Fe", "8c", 0.131, 0.3691, 0.3735], ["Al", "4a", 0.754, 0, 0], ["Al", "4b", 0, 0.7352, 0.25], ["O", "8c", 0.12, 0.1285, 0.375], ["O", "8c", 0.1214, 0.3902, 0.1312], ["O", "8c", 0.126, 0.1457, 0.877], ["O", "8c", 0.1324, 0.3836, 0.6209]], "relaxed_in": "r²SCAN+U (U = 2.5 eV on Fe)", "starting_structure": "a calculated one from the Open Quantum Materials Database"}, "values": {"band_gap_eV": 3.28, "gap_type": "direct", "valence_top_at": "Γ", "conduction_bottom_at": "Γ", "least_direct_gap_eV": 3.28, "sizes_of_the_largest_moments_within_atomic_spheres_μB": {"Fe": 4.01, "Cu": 0.76, "O": 0.21}}, "ground_state": {"method": "r²SCAN+U", "program": "dft", "energy_above_hull_meV_per_atom": 98, "band_gap_eV": 1.15, "magnetic_order": "antiferromagnetic"}, "notes_on_the_results": {"notes": ["The remaining notes are on the crystal's structure and ground state.", "The crystal's relaxation began in space group P4_122 with 28 atoms in the primitive cell, and didn't keep that symmetry."]}, "run_times": {"this_property": ["HSE06 single point with band energies (28 atoms, 32 k-points, bands at 2 k-points, spin-polarised): 2.4 min on 16 vCPUs (Intel Xeon)."]}}